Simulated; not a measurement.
{"formula": "HfZr2Ni4Bi2Sb2", "space_group": "I-42m", "property": "phonon spectrum", "method": {"name": "harmonic phonons by finite displacements in r²SCAN", "program": "The DFT code for the forces and phonopy 4.13 for the interpolation, with our own scripts for the force constants and sums", "known_error": "In our tests of r²SCAN on insulators without moments, the highest optical frequency at Γ, without any longitudinal shift, was typically 1.3% from the measured one (91 crystals) and the entropy at 298 K 1.2% (62), with nine in ten within about 6 and 4%, but one soft polar mode was 30% too low."}, "notes": ["The force constants are from frozen waves at 4 distinct wavevectors, on a superlattice that is at least 12 Å across.", "The LO–TO splitting is from Born charges and ε∞ found by perturbation theory with r²SCAN.", "The optical frequencies at Γ are without the shift of the longitudinal modes.", "The sums over the modes are given whether or not the crystal survives to each temperature, and leave out anharmonicity and thermal expansion.", "An instability between the calculated wavevectors could be missed, as could a weak one to a uniform strain.", "The Debye temperature is that of a Debye spectrum with the same mean frequency, and can lie far from the usual one, which rests on the sound waves.", "The dispersion's lines are in the reciprocal axes of the conventional cell, and run from Γ up to the wave that doubles the primitive cell. A point with * is interpolated, which is least sure for the lowest branches, and can make a real mode imaginary. At ζ = 0 the longitudinal modes have their shift for that direction.", "Wavevectors q are in the reciprocal axes of the conventional cell.", "The vibrations are calculated without spin–orbit coupling, which can shift them with such heavy atoms."], "caution": "The crystal's structure or ground state is in some doubt; see the notes after the results.", "structure": {"cell": {"a": 6.143, "c": 12.02}, "sites": [["Hf", "2a", 0, 0, 0], ["Zr", "4d", 0, 0.5, 0.25], ["Ni", "8i", 0.2359, 0.2359, 0.125], ["Bi", "4e", 0, 0, 0.2683], ["Sb", "4c", 0, 0.5, 0]], "relaxed_in": "r²SCAN", "starting_structure": "a calculated one from the Open Quantum Materials Database"}, "values": {"has_imaginary_modes": false, "highest_frequency_cm-1": 243, "optical_frequencies_at_gamma_cm-1": [86, 87, 87, 93, 99, 99, 106, 106, 134, 151, 151, 153, 166, 166, 174, 185, 185, 196, 204, 204, 210, 212, 212, 221, 221, 221, 227, 227, 227, 231], "highest_longitudinal_frequency_at_gamma_cm-1": 243, "frequencies_at_zone_boundary_cm-1": {"q = (0, 0, 1)": [57, 57, 72, 72, 78, 86, 90, 90, 105, 105, 114, 115, 154, 154, 155, 157, 165, 173, 173, 184, 184, 203, 204, 210, 210, 219, 222, 222, 227, 227, 234, 235, 242], "q = (1/2, 0, 1/2)": [59, 64, 73, 80, 94, 95, 97, 106, 106, 115, 124, 124, 135, 138, 153, 160, 167, 171, 175, 190, 192, 199, 200, 205, 212, 217, 219, 223, 224, 227, 227, 233, 243], "q = (1/2, 1/2, 0)": [64, 74, 79, 89, 96, 99, 102, 108, 108, 118, 123, 137, 139, 146, 146, 147, 163, 180, 185, 186, 187, 201, 202, 203, 210, 211, 212, 216, 225, 226, 228, 236, 238]}, "dispersion_cm-1": {"(ζ, 0, 0)": {"ζ = 0": [0, 0, 0, 86, 87, 87, 93, 99, 99, 106, 106, 134, 151, 153, 153, 166, 166, 174, 185, 185, 196, 204, 204, 211, 212, 212, 221, 221, 224, 227, 227, 231, 243], "ζ = 1/2*": [57, 64, 73, 81, 91, 93, 97, 100, 107, 116, 120, 131, 134, 142, 159, 164, 169, 171, 176, 176, 197, 198, 200, 205, 211, 213, 218, 220, 226, 228, 231, 233, 243], "ζ = 1": [57, 57, 72, 72, 78, 86, 90, 90, 105, 105, 114, 115, 154, 154, 155, 157, 165, 173, 173, 184, 184, 203, 204, 210, 210, 219, 222, 222, 227, 227, 234, 235, 242]}, "(ζ, ζ, 0)": {"ζ = 0": [0, 0, 0, 86, 87, 87, 93, 99, 99, 106, 106, 134, 151, 153, 153, 166, 166, 174, 185, 185, 196, 204, 204, 211, 212, 212, 221, 221, 224, 227, 227, 231, 243], "ζ = 1/4*": [45, 51, 76, 81, 91, 95, 98, 103, 107, 109, 114, 128, 137, 143, 157, 164, 171, 172, 182, 184, 197, 201, 201, 205, 211, 212, 216, 218, 226, 227, 228, 234, 241], "ζ = 1/2": [64, 74, 79, 89, 96, 99, 102, 108, 108, 118, 123, 137, 139, 146, 146, 147, 163, 180, 185, 186, 187, 201, 202, 203, 210, 211, 212, 216, 225, 226, 228, 236, 238]}, "(0, 0, ζ)": {"ζ = 0": [0, 0, 0, 86, 87, 87, 93, 99, 99, 106, 106, 134, 151, 151, 153, 166, 166, 174, 185, 185, 196, 204, 206, 211, 212, 212, 221, 221, 227, 227, 227, 231, 241], "ζ = 1/2*": [34, 34, 58, 84, 84, 84, 93, 93, 106, 106, 109, 127, 133, 153, 153, 168, 170, 170, 185, 185, 193, 199, 205, 211, 211, 221, 221, 222, 226, 227, 227, 234, 241], "ζ = 1": [57, 57, 72, 72, 78, 86, 90, 90, 105, 105, 114, 115, 154, 154, 155, 157, 165, 173, 173, 184, 184, 203, 204, 210, 210, 219, 222, 222, 227, 227, 234, 235, 242]}}, "density_of_states": {"bin_width_cm-1": 20, "percent_of_modes": [0, 1, 3, 6, 11, 11, 7, 7, 11, 9, 17, 15, 2]}, "mean_frequency_cm-1": 159, "mean_frequency_by_element_cm-1": {"Hf": 126, "Zr": 178, "Ni": 193, "Bi": 109, "Sb": 138}, "debye_temperature_of_the_mean_frequency_K": 304, "widest_gap_cm-1": 0, "zero_point_energy_meV_per_atom": 29.5, "vibrational_free_energy_meV_per_atom": {"50 K": 29, "100 K": 25, "200 K": 6, "298 K": -25, "600 K": -161, "1000 K": -402}, "vibrational_entropy_J_per_K_mol_atoms": {"50 K": 3.3, "100 K": 11.5, "200 K": 25.1, "298 K": 34.3, "600 K": 51.2, "1000 K": 63.8}, "isochoric_heat_capacity_J_per_K_mol_atoms": {"50 K": 7.2, "100 K": 16.3, "200 K": 22.2, "298 K": 23.6, "600 K": 24.6, "1000 K": 24.8}, "isochoric_specific_heat_at_298_K_J_per_g_K": 0.207, "mean_on_site_force_constant_N_per_m": {"Hf": 187, "Zr": 182, "Ni": 135, "Bi": 172, "Sb": 153}, "rms_displacement_along_one_axis_at_298_K_Å": {"Hf": 0.065, "Zr": 0.066, "Ni": 0.073, "Bi": 0.07, "Sb": 0.072}, "rms_displacement_along_one_axis_at_0_K_Å": {"Hf": 0.029, "Zr": 0.034, "Ni": 0.041, "Bi": 0.03, "Sb": 0.034}, "rms_displacement_by_axis_at_298_K_Å": {"Hf": {"c": 0.067, "perpendicular to c": 0.064}, "Zr": {"c": 0.065, "perpendicular to c": 0.066}, "Ni": {"c": 0.074, "perpendicular to c": 0.073}, "Bi": {"c": 0.08, "perpendicular to c": 0.064}, "Sb": {"c": 0.063, "perpendicular to c": 0.077}}}, "ground_state": {"method": "r²SCAN", "program": "dft", "energy_above_hull_meV_per_atom": 14, "magnetic_order": "none"}, "notes_on_the_results": {"notes": ["The zone's boundary is listed only where a wave doubles the cell. The softest mode there has 59% of its kinetic energy on Bi, 19% on Zr and 14% on Ni, and moves the atoms mostly perpendicular to c. Bi moves furthest.", "The spectrum has no gap wider than 6 cm⁻¹.", "The remaining notes are on the crystal's structure and ground state.", "Without spin–orbit coupling, a narrow gap in r²SCAN of a compound of Sb, Te, Hg or Tl can be too wide as well as too narrow."]}, "run_times": {"this_property": ["r²SCAN single point (11 atoms, 256 k-points): 46 s on 4 vCPUs (Intel Xeon).", "r²SCAN single point, 45 runs: from 31 s (11 atoms, 256 k-points) to 2.9 min (22 atoms, 128 k-points) on 16 vCPUs, summing to 75 min.", "r²SCAN DFPT permittivity and Born charges with their ground state (11 atoms, 5×5×5 k-mesh, further k-points of its own for the field's response): 53 s on 16 vCPUs (Intel Xeon).", "phonopy, phonon spectrum and thermal properties from given force constants (11 atoms): 2 s on 4 vCPUs (AMD EPYC).", "phonopy, phonon density of states from given force constants (11 atoms): 1 s on 4 vCPUs (AMD EPYC).", "phonopy, phonon dispersion from given force constants (11 atoms): 1 s on 4 vCPUs (AMD EPYC).", "Together these used 20 vCPU-hours."]}}